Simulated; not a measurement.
{"formula": "BeCdSn2As4", "space_group": "I-42m", "property": "effective masses", "method": {"name": "r²SCAN+rVV10 without spin–orbit coupling or phonons, as the bare bands' conductivity masses, averaged over each edge's carriers at 300 K", "program": "The DFT code and BoltzTraP2 26.3.1"}, "notes": ["A carrier's mass is the harmonic mean over directions.", "The distance to the next band is the least at one k-point, among the states within 0.1 eV of the edge.", "Spin–orbit coupling on its heavy atoms can change the masses markedly.", "Spin–orbit coupling splits a degenerate valence top, and can make the holes' density-of-states mass lighter.", "Coordinates of k are in the reciprocal axes of the conventional cell.", "The remaining notes are on the crystal's structure and ground state.", "The ground state's two gaps alone don't show whether spin–orbit coupling has inverted the bands.", "With spin–orbit coupling a gap in r²SCAN+rVV10 is usually too narrow, unless the bands are inverted, so it needn't be nearer the real one than the gap without."], "caution": "Some of these results are doubtful; see the notes after them.", "structure": {"cell": {"a": 5.879, "c": 11.437}, "sites": [["Be", "2a", 0, 0, 0], ["Cd", "2b", 0, 0, 0.5], ["Sn", "4d", 0, 0.5, 0.25], ["As", "8i", 0.2242, 0.2242, 0.1114]], "relaxed_in": "r²SCAN+rVV10", "starting_structure": "a calculated one from the Alexandria database"}, "values": {"electron_mass_mₑ": 0.12, "electron_masses_by_direction_mₑ": {"in the ab plane": 0.12, "along c": 0.14}, "electron_density_of_states_mass_mₑ": 0.24, "effective_density_of_conduction_states_at_300_K_per_cm3": 2.9e+18, "conduction_bottom_at": "zone-boundary point k = (0.5, 0.5, 0)", "distance_to_the_next_conduction_band_eV": 1.07, "hole_mass_mₑ": 0.39, "hole_masses_by_direction_mₑ": {"in the ab plane": 0.41, "along c": 0.37}, "hole_density_of_states_mass_mₑ": 0.8, "effective_density_of_valence_states_at_300_K_per_cm3": 1.8e+19, "valence_top_at": "Γ", "distance_to_the_next_valence_band_eV": 0.0}, "ground_state": {"method": "r²SCAN+rVV10", "program": "dft", "energy_above_hull_meV_per_atom": 10, "magnetic_order": "none"}, "notes_on_the_results": {"notes": ["The conduction band comes within 0.02 eV of its bottom at Γ too.", "Two bands meet at the valence top.", "The gap of these bands, 0.33 eV, is well under HSE06's with spin–orbit coupling, 0.55, so a light band's mass is probably too light.", "The remaining notes are on the crystal's structure and ground state.", "In r²SCAN+rVV10, a gap as narrow as this crystal's is often half the real one, or less."], "on_the_method": {"known_error": "These bands' gap is far from HSE06's, which our tests don't cover, and a light band's mass can then be off by a factor of two or more."}}, "run_times": {"this_property": ["r²SCAN+rVV10 single point with band energies (8 atoms, 147 k-points, bands at 30 k-points): 12 s on 4 vCPUs (AMD EPYC).", "r²SCAN+rVV10 single point with band energies, 5 runs (8 atoms, 147 k-points): from 10 s (bands at 253 k-points) to 34 s (bands at 320 k-points) on 16 vCPUs, summing to 1.7 min.", "BoltzTraP2, band interpolation and Boltzmann transport (8 atoms, 4 bands, 632 irreducible k-points): 13 s on 4 vCPUs (AMD EPYC).", "Together these used 29 vCPU-minutes."]}}